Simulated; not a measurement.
{"formula": "Ag2CuFeF7", "space_group": "C2/c", "property": "surface energy and band edges", "of": {"face": "(0 0 1)", "terminations": ["F, with F at 0.34 Å and F at 0.45 Å beneath it as cut", "F, with F at 0.63 Å and F at 0.97 Å beneath it as cut"]}, "method": {"name": "r²SCAN+U (U = 2.5 eV on Fe) on a slab", "program": "dft"}, "notes": ["The cut breaks 8.5 Ag–F (2.64 to 2.66 Å), 4.3 Cu–F (2.25 Å) and 2.1 Fe–F (1.96 Å) bonds per nm², for the two new faces together.", "The slab's two sides differ, so its energy and stress are their means, and any pair of numbers is in the order of the terminations.", "With a U, the d or f electrons at a face may have several states, and no other was sought.", "The slab is bare and stoichiometric. A learned potential (PET-OMat) chose its cut.", "The remaining notes are on the crystal's structure and ground state.", "r²SCAN+U can choose the wrong magnetic order, or give one to a crystal that really has none."], "caution": "Some of these results are doubtful; see the notes after them.", "structure": {"cell": {"a": 12.566, "b": 7.474, "c": 7.552, "beta": 124.05}, "sites": [["Ag", "4a", 0, 0, 0], ["Ag", "4c", 0.25, 0.25, 0], ["Cu", "4d", 0.25, 0.25, 0.5], ["Fe", "4b", 0, 0.5, 0], ["F", "4e", 0, 0.5697, 0.25], ["F", "8f", 0.1156, 0.3073, 0.149], ["F", "8f", 0.1419, 0.3364, 0.5943], ["F", "8f", 0.1577, 0.0316, 0.4231]], "relaxed_in": "r²SCAN+U (U = 2.5 eV on Fe)", "starting_structure": "a guess, made by putting other elements into another crystal's structure, and relaxing or resizing it with learned potentials", "slab": {"atoms": 66, "thickness_A": 18.8, "surface_cell": {"a": 7.31, "b": 7.31, "gamma": 61.5}}}, "values": {"mean_surface_energy_J_per_m2": null, "ionisation_energy_eV": null, "electron_affinity_eV": null}, "ground_state": {"method": "r²SCAN+U", "program": "dft", "energy_above_hull_meV_per_atom": 7, "magnetic_order": "antiferromagnetic"}, "notes_on_the_results": {"notes": ["Those differ slightly, which adds to the error of any difference between the runs, and can by itself fail a check.", "As cut, the slab has an electric field inside, from a polar cut or from charge that passes between its sides, and it wasn't relaxed. Another termination of this face needn't have one. Such a field tilts a slab's levels, and makes its energy depend on its thickness. So its figures are unreliable, and none is given as a value.", "The remaining notes are on the crystal's structure and ground state.", "The crystal's relaxation began in space group Imma with 22 atoms in the primitive cell, and didn't keep that symmetry.", "The crystal has moments on Cu, which has no U, and in our tests on such compounds the gap in r²SCAN+U was typically a third of HSE06's."], "on_the_method": {"known_error": "None applies, since it gives no value."}}, "run_times": {"this_property": ["The learned potential PET-OMat, first guess at the structure, which DFT may not use (22 atoms): 13 s on 4 vCPUs (AMD EPYC).", "The learned potential PET-OMat, screening and relaxations of candidate slabs, 4 runs (at most 96 atoms): from 2.6 min (1 face) to 10 min (12 faces) on 16 vCPUs, summing to 19 min.", "r²SCAN+U single point, 34 runs (spin-polarised): from 8 s (22 atoms, 36 k-points) to 21 min (66 atoms, 64 k-points, cell with vacuum) on 16 vCPUs, summing to 2.6 h.", "r²SCAN+U relaxation in a fixed cell, 8 runs (spin-polarised, cell with vacuum): from 66 s (44 atoms, 9 k-points, 8 steps) to 22 min (132 atoms, 8 k-points, 9 steps) on 16 vCPUs, summing to 54 min.", "r²SCAN+U single point with band energies, 5 runs (spin-polarised): from 16 s (22 atoms, 3×3×3 k-mesh, bands at 1 k-point) to 40 min (132 atoms, 12 k-points, bands at 17 k-points, cell with vacuum) on 16 vCPUs (Intel Xeon), summing to 87 min.", "HSE06 single point with band energies (22 atoms, 3×3×3 k-mesh, bands at 6 k-points, spin-polarised): 2.3 min on 16 vCPUs (Intel Xeon).", "HSE06 single point, 3 runs (spin-polarised, cell with vacuum): from 12 min (44 atoms, 9 k-points) to 32 min (88 atoms, 6 k-points) on 16 vCPUs, summing to 59 min.", "HSE06 single point (44 atoms, 4 k-points, spin-polarised, cell with vacuum): 30 min on 16 vCPUs (AMD EPYC).", "Together these used 108 vCPU-hours.", "These runs were for 7 cuts of its faces together."]}}